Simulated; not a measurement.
{"formula": "BiCuMo2O8", "space_group": "P1", "property": "spin–orbit splittings at the band edges", "method": {"name": "r²SCAN with spin–orbit coupling", "program": "dft", "known_error": "In our tests on 11 semiconductors with no atom heavier than tellurium, r²SCAN's split-off energies were typically 5% under the measured ones (in Carrier and Wei, arXiv:cond-mat/0403409), while its gaps are usually too narrow, and its spin splittings have had only one test against measurement (Sakano et al., arXiv:1205.3005)."}, "notes": ["The bands, and so the gap, were made self-consistent with spin–orbit coupling, with no atom moved.", "Coordinates of k are in the reciprocal axes of the conventional cell.", "The remaining notes are on the crystal's structure and ground state.", "r²SCAN binds monovalent Cu in oxides too weakly against divalent Cu and the metal, by about 0.1 eV for each Cu atom in our test against measurement. So it makes Cu₂O unstable against CuO and Cu, though the real one is stable.", "r²SCAN puts Cu's and Ag's filled d levels too high, so such a compound's gap is typically 0.8 to 1.5 eV too narrow, and can close."], "structure": {"cell": {"a": 4.985, "b": 6.056, "c": 6.143, "alpha": 110.06, "beta": 92.56, "gamma": 112.6}, "sites": [["Bi", "1a", 0, 0, 0], ["Cu", "1a", 0.4731, 0.9831, 0.4766], ["Mo", "1a", 0.2372, 0.4673, 0.6696], ["Mo", "1a", 0.7626, 0.5329, 0.3332], ["O", "1a", -0.0066, 0.2525, 0.7798], ["O", "1a", 0.0201, 0.753, 0.2311], ["O", "1a", 0.0374, 0.6939, 0.6668], ["O", "1a", 0.4496, 0.2918, 0.5222], ["O", "1a", 0.4982, 0.7246, 0.9261], ["O", "1a", 0.5091, 0.2792, 0.0737], ["O", "1a", 0.5495, 0.7091, 0.4764], ["O", "1a", 0.961, 0.3069, 0.3402]], "relaxed_in": "r²SCAN", "starting_structure": "a calculated one from the Alexandria database"}, "values": {"r²SCAN_gap_without_the_coupling_eV": 0.98, "r²SCAN_gap_with_the_coupling_eV": 0.88, "valence_top_at": "near k = (0.42, −0.54, 0.12)", "conduction_bottom_at": "near k = (−0.21, 0.5, 0.15)", "valence_spin_splitting_meV": 11, "conduction_spin_splitting_meV": 24}, "ground_state": {"method": "r²SCAN", "program": "dft", "energy_above_hull_meV_per_atom": 14, "magnetic_order": "none"}, "notes_on_the_results": {"notes": ["Without the coupling, neither edge is a threefold level that lies clear of the other bands, so no split-off energy is given.", "Spins at the valence edge: the band's two branches lie 11 meV apart. The edge lies 0.168 Å⁻¹ from the zone-boundary point k = (0.5, −0.5, 0), where time reversal makes them meet, and 11 meV higher than the band there. Near that point they part by 2αk, with α of 0.11 eV Å roughly along [1 3 1], under 0.05 roughly along [3 0 −1], and next to nothing at right angles to both. But the edge lies in a direction in which they part far less, so it has been moved by something else, and no linear coefficient describes it.", "Spins at the conduction edge: the band's two branches lie 24 meV apart, with their spins roughly along [3 1 0]. The edge is a valley away from the k-points at which time reversal makes them meet, so it has no linear coefficient. Of such points the band comes nearest to the edge at the zone-boundary point k = (0.5, −0.5, 0), 65 meV higher, near which its branches part by 2αk, with α of 0.28 eV Å roughly along [1 −3 −1], 0.08 roughly along [2 1 −1], and next to nothing at right angles to both."]}, "run_times": {"this_property": ["r²SCAN+SOC single point with band energies (12 atoms, 120 k-points, with a search for the band edges over many further k-points): 57 s on 16 vCPUs (AMD EPYC)."]}}